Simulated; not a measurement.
{"formula": "Rb4Ce3YS8", "space_group": "R-3m", "property": "effective masses", "method": {"name": "r²SCAN+rVV10 without spin–orbit coupling or phonons, as the bare bands' conductivity masses, averaged over each edge's carriers at 300 K", "program": "The DFT code and BoltzTraP2 26.3.1", "known_error": "We have no test on magnets or on bands as narrow as its holes', whose masses depend strongly on the functional, and whose real carriers often hop as small polarons."}, "notes": ["A carrier's mass is the harmonic mean over directions.", "The distance to the next band is the least at one k-point, among the states within 0.1 eV of the edge.", "The masses are averaged over magnetic domains.", "A density-of-states mass is that of one band with both spins which would hold as many carriers.", "The moments are held in their order, which a real crystal may have lost at 300 K. Another order, even of nearly the same energy, can halve or double a heavy mass.", "Values are capped at 50 mₑ. A heavier mass is only rough, and the interpolation's noise can make it far too light.", "The calculated cell is nearly 4 copies of a smaller one. That folds the bands, so the next band can be the same one, brought from another wavevector.", "The remaining notes are on the crystal's structure and ground state.", "r²SCAN leaves the 4f electron of trivalent Ce at the Fermi level, which can make an insulator a metal. A partly filled 4f shell has several states in r²SCAN, and a calculation can end in one that is up to 0.1 eV per atom above the lowest.", "Beside the open 4f shell of trivalent Ce, Eu or Yb, the gap in r²SCAN+rVV10 usually opens at the 4f levels, and was 4 to 8 times too narrow in our tests on five oxides.", "r²SCAN+rVV10 can choose the wrong magnetic order, or give one to a crystal that really has none."], "caution": "Some of these results are doubtful; see the notes after them.", "structure": {"cell": {"a": 8.39, "c": 22.817}, "sites": [["Rb", "3a", 0, 0, 0], ["Rb", "9e", 0.5, 0, 0], ["Ce", "9d", 0.5, 0, 0.5], ["Y", "3b", 0, 0, 0.5], ["S", "6c", 0, 0, 0.2333], ["S", "18h", 0.1621, 0.8379, 0.5657]], "relaxed_in": "r²SCAN+rVV10", "starting_structure": "a calculated one from the Alexandria database"}, "values": {"electron_mass_mₑ": 1.1, "electron_masses_by_direction_mₑ": {"in the ab plane": 1.1, "along c": 1.1}, "electron_density_of_states_mass_mₑ": 0.83, "effective_density_of_conduction_states_at_300_K_per_cm3": 1.9e+19, "distance_to_the_next_conduction_band_of_its_spin_eV": 0.0, "distance_to_the_conduction_bottom_of_the_other_spin_eV": 0.04, "hole_mass_mₑ": "over 50", "hole_masses_by_direction_mₑ": {"in the ab plane": "over 50", "along c": "over 50"}, "hole_density_of_states_mass_mₑ": 18, "effective_density_of_valence_states_at_300_K_per_cm3": 1.9e+21, "distance_to_the_next_valence_band_of_its_spin_eV": 0.0, "distance_to_the_valence_top_of_the_other_spin_eV": 0.03}, "ground_state": {"method": "r²SCAN+rVV10", "program": "dft", "energy_above_hull_meV_per_atom": 5, "magnetic_order": "ferrimagnetic", "kind_of_order_is_decided_in_this_method": false}, "notes_on_the_results": {"notes": ["Holes: 59 mₑ in the ab plane and 1400 along c, with a harmonic mean of 87. Their density-of-states mass, that of one band with both spins which would hold as many carriers as all their valleys do, is 18.1 mₑ. At the edge's own wavevector, the next band of its spin lies 0.06 eV lower. Among the states within 0.1 eV of the edge, that vertical distance falls to zero. The other spin's edge lies about 0.03 eV lower.", "The gap of these bands, 0.78 eV, is well under HSE06's, 2.95, so their edges may be other states than the real ones, or have other shapes.", "The conduction band may be cerium's 4f, which r²SCAN misplaces.", "A check of the slopes at some points suggests that the interpolation makes the holes about 13% too heavy.", "The remaining notes are on the crystal's structure and ground state.", "The magnetic order is undecided, since the lowest states are too close to rank with confidence.", "The magnetic order is in doubt, since the runs that ranked the orders may have filled the orbitals differently."]}, "run_times": {"this_property": ["r²SCAN+rVV10 single point with band energies, 6 runs (16 atoms, 98 k-points, spin-polarised): from 71 s (bands at 39 k-points) to 6.2 min (bands at 320 k-points) on 16 vCPUs, summing to 18 min.", "BoltzTraP2, band interpolation and Boltzmann transport (16 atoms, 17 bands, 272 irreducible k-points): 7 s on 4 vCPUs (AMD EPYC).", "Together these used 4.7 vCPU-hours."]}}